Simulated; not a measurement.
{"formula": "LiCePu2S4", "space_group": "P2/m", "property": "relaxed structure and formation energy", "method": {"name": "r²SCAN", "program": "dft", "known_error": "On compounds of Pa to Cm in our tests, with or without rVV10, it missed over 50 measured formation enthalpies by 0.07 to 0.08 eV per atom and 147 volumes by 2.2% on average."}, "notes": ["A learned potential took the relaxation's first steps, and DFT finished it. No distortion of lower symmetry was looked for, except any that an order of spins or orbitals brings, so the crystal may be unstable against one.", "The values with spin–orbit coupling rest on a further run, with no atom moved and the spins started along c. All the others leave it out. With Pa to Cm we haven't tested the coupling's effect on the formation energy against measurement, and it can differ much between functionals and between programs.", "The hull is built from a list of measured and predicted phases of these elements, in the same method. Most of those were relaxed by a learned potential and then loosely by DFT, which in a few left the potential's cell as it was.", "In our tests the cohesive energies of Th to Cm missed by up to 1 eV per atom.", "The density takes Pu's mass number as 244.", "The states at the Fermi level are averaged over about 0.1 eV.", "A label such as Pu1 counts that element's sites, in the structure's order.", "The formation energy is relative to bcc Li, fcc Ce, distorted δ-Pu (not its usual form, antiferromagnetic in r²SCAN, unlike the real metal) and orthorhombic S₈.", "Our list of phases has no other structure of this formula, so none was compared.", "r²SCAN leaves the 4f electron of trivalent Ce at the Fermi level, which can make an insulator a metal. A partly filled 4f shell has several states in r²SCAN, and a calculation can end in one that is up to 0.1 eV per atom above the lowest.", "A partly filled 5f shell has several states in r²SCAN, and a calculation can end in one that is up to 0.1 eV per atom above the lowest, with another gap and another ranking of the magnetic orders. In our tests, r²SCAN's volumes for metals with moments on plutonium ran from 6% too small to 10% too large.", "The moments on plutonium are the spins alone, without the orbital moment, which opposes the spin and is usually as large or larger. The real moments on plutonium, and their order, may be quite different, and in many such metals they vanish. With five 5f electrons plutonium's real moment is about 1 μB at most, and with six it is zero, so a larger spin here doesn't mean a larger real moment.", "Plutonium has no stable isotope, so this crystal is radioactive.", "DFT can miss strong correlation in the 5f bands of plutonium, so the real states at the Fermi level may be quite different.", "r²SCAN can give a metal moments that are too large, or that the real one lacks, and can choose the wrong order.", "The moment on Ce is the spin alone, without the orbital moment, which opposes the spin and is usually larger."], "caution": "Some of these results are doubtful; see the notes after them.", "values": {"formation_energy_eV_per_atom": -2.095, "energy_above_hull_meV_per_atom": 42, "cohesive_energy_eV_per_atom": 5.08, "band_gap_eV": 0.0, "states_at_fermi_level_per_eV_per_atom": 0.47, "unenhanced_sommerfeld_coefficient_mJ_per_K2_per_mol_of_atoms": 1.11, "density_g_per_cm3": 6.98, "volume_Å3_per_atom": 22.7, "magnetic_order": "antiferromagnetic", "kind_of_order_is_decided_in_this_method": true, "net_moment_μB_per_formula_unit": 0.0, "formation_energy_with_spin_orbit_eV_per_atom": -2.066, "band_gap_with_spin_orbit_eV": 0.0, "states_at_fermi_level_with_spin_orbit_per_eV_per_atom": 0.7, "dimensions_of_bonding": 3, "is_polar": false, "nearest_neighbours_Å": {"Li–S": 2.79, "Pu–S": 2.81, "Ce–S": 2.84}, "neighbours": {"Li": "6 S (2 at 2.79 and 4 at 2.81 Å) [LiS₆ octahedron]", "Ce": "6 S (2 at 2.84 and 4 at 2.86 Å) [CeS₆ octahedron]", "Pu1": "6 S at 2.81 Å [PuS₆ octahedron]", "Pu2": "6 S at 2.86 Å [PuS₆ octahedron]", "S1": "1 Li at 2.79 Å, 3 Pu (2 at 2.81 and 1 at 2.86 Å) and 2 Ce at 2.86 Å", "S2": "3 Pu (1 at 2.81 and 2 at 2.86 Å), 2 Li at 2.81 Å and 1 Ce at 2.84 Å"}, "shortest_distances_of_other_pairs_Å": {"Li–Ce": 3.96, "Pu–Pu": 3.96, "Li–Li": 4.0, "Ce–Ce": 4.0}, "lowest_mixture_of_other_formulas": [{"formula": "PuS", "space_group": "R-3m", "share_of_atoms": 0.5, "formation_energy_eV_per_atom": -2.183, "structure_is_from": "the Materials Project"}, {"formula": "LiCeS2", "space_group": "Pnma", "share_of_atoms": 0.5, "formation_energy_eV_per_atom": -2.09, "structure_is_by_analogy": true}], "energy_above_that_mixture_meV_per_atom": 42}, "structure": {"cell": {"a": 7.026, "b": 3.997, "c": 6.842, "beta": 109.05}, "sites": [["Li", "1a", 0, 0, 0], ["Ce", "1f", 0, 0.5, 0.5], ["Pu", "1e", 0.5, 0.5, 0], ["Pu", "1g", 0.5, 0, 0.5], ["S", "2m", 0.2511, 0, 0.7577], ["S", "2n", 0.2473, 0.5, 0.2447]], "relaxed_in": "r²SCAN", "before_relaxation": {"source": "a calculated one from the Alexandria database", "left_out_as_compressed": true, "compared_with": "the relaxed cell, which is over 3% larger"}}, "notes_on_the_results": {"notes": ["Through its 6 S, Li shares edges with 2 Li, 4 Ce and 6 Pu, and corners with 6 Pu. Through its 6 S, Ce shares edges with 4 Li, 2 Ce and 6 Pu, and corners with 6 Pu. Through its 6 S, Pu1 shares edges with 4 Li, 2 Ce and 6 Pu, and corners with 6 Ce. Through its 6 S, Pu2 shares edges with 2 Li, 4 Ce and 6 Pu, and corners with 6 Li.", "In its magnetic order, a distortion shifts atoms by up to 0.02 Å, which is averaged out in the structure that is given.", "Spin–orbit coupling's change in the states at the Fermi level is so large that it may come from a sharp peak in the density of states, and is then unreliable."]}, "run_times": {"relaxation_and_ground_state": ["The learned potential PET-OMat, first guess at the structure, which DFT may not use (8 atoms): 10 s on 4 vCPUs (AMD EPYC).", "r²SCAN single point, 8 runs (8 atoms, spin-polarised): from 66 s (54 k-points) to 6.5 min (180 k-points, light settings) on 4 vCPUs (Intel Xeon), summing to 31 min.", "r²SCAN single point, 18 runs (spin-polarised): from 52 s (8 atoms, 210 k-points, light settings) to 42 min (16 atoms, 240 k-points) on 16 vCPUs (Intel Xeon), summing to 2.1 h.", "r²SCAN relaxation, 5 runs (spin-polarised): from 82 s (8 atoms, 240 k-points, 6 steps) to 27 min (16 atoms, 120 k-points, 9 steps) on 16 vCPUs, summing to 50 min.", "r²SCAN relaxation (16 atoms, 120 k-points, spin-polarised, 9 steps): 31 min on 32 vCPUs (Intel Xeon).", "r²SCAN single point, with its SCF unconverged (16 atoms, 100 k-points, spin-polarised, light settings): 2.6 min on 16 vCPUs (Intel Xeon).", "r²SCAN relaxation, with its SCF unconverged (16 atoms, 120 k-points, spin-polarised): 6.7 min on 16 vCPUs (Intel Xeon).", "r²SCAN single point with band energies (16 atoms, 240 k-points, bands at 192 k-points, spin-polarised): 3.0 min on 16 vCPUs (AMD EPYC).", "r²SCAN single point with density of states (16 atoms, 70 k-points, 560-point k-mesh for the density of states, spin-polarised): 5.3 min on 16 vCPUs (Intel Xeon).", "r²SCAN+SOC single point with density of states (16 atoms, 70 k-points, 560-point k-mesh for the density of states): 42 min on 16 vCPUs (Intel Xeon).", "Together these used 81 vCPU-hours."]}}